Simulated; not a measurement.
{"formula": "Pd2Si0.762As0.238", "space_group": "P-62m", "property": "random alloy", "of": {"alloy": "Pd2Si1-xAsx", "x": 0.238}, "method": {"name": "r²SCAN on a special quasirandom cell of 63 atoms, at 0 K and without the entropy of mixing", "program": "The DFT code, and icet 4.0 for the arrangement", "known_error": "We have no test on such alloys, and in our tests on eight alloys of two metals, the mixing energy missed the measured or fitted one by 17 meV per atom on average, and by 48 in Cu–Au."}, "notes": ["Neither end member was found to have moments, and the cell was calculated without spin.", "The distances are means over each shared site's 9 nearest atoms.", "As is spread evenly over 2 kinds of site, though real atoms may prefer one."], "structure": {"cell": {"a": 6.53, "c": 3.522}, "sites": [["Pd", "3f", 0.3935, 0, 0], ["Pd", "3g", 0.7338, 0, 0.5], [{"Si": 0.762, "As": 0.238}, "1a", 0, 0, 0], [{"Si": 0.762, "As": 0.238}, "2d", "1/3", "2/3", 0.5]], "relaxed_in": "r²SCAN", "starting_structure": "one between the relaxed Pd2Si and Pd2As, both begun in the structure of Pd2Si, which is a measured one from the Crystallography Open Database"}, "values": {"mixing_energy_meV_per_atom": -6.2, "interaction_parameter_eV_per_shared_site": -0.102, "formation_energy_eV_per_atom": -0.612, "density_g_per_cm3": 9.66, "volume_Å3_per_atom": 14.45, "volume_above_vegards_law_percent": -0.1, "mean_nearest_neighbour_distances_Å": {"Pd–Si": 2.55, "Pd–As": 2.61}}, "ground_state": {"method": "r²SCAN", "program": "dft", "energy_above_hull_meV_per_atom": 12}, "notes_on_the_results": {"notes": ["Among measured and predicted phases the hull is of Pd2Si (P-62m) and Pd4SiAs (Pnma), and lies 18 meV per atom below the end members in this structure, from which the mixing energy is taken.", "The mixing energy takes the end members on the cell's own k-points, and would be −6.4 meV per atom with them on their usual meshes. In our tests on small cells of metals, the k-points left errors of up to 4 meV per atom in the mixing energy.", "The structure is the supercell's average, in Pd2Si's symmetry, and the atoms lie up to 0.21 Å from its sites. A learned potential took the relaxation's first steps, and DFT finished it.", "The formation energy is relative to fcc Pd (ferromagnetic in r²SCAN, unlike the real metal; the moments lower that metal by about 10 meV per Pd atom), black As (not its usual form) and diamond Si."]}, "run_times": {"this_property": ["r²SCAN single point, 5 runs (9 atoms): from 6 s (112 k-points, spin-polarised) to 26 s (360 k-points, spin-polarised, light settings) on 4 vCPUs, summing to 76 s.", "r²SCAN relaxation (9 atoms, 396 k-points, 4 steps): 36 s on 4 vCPUs (Intel Xeon Platinum 8259CL).", "r²SCAN single point with band energies (9 atoms, 396 k-points, bands at 158 k-points): 25 s on 4 vCPUs (Intel Xeon 6975P-C).", "The learned potential PET-MAD, first guess at the structure, which DFT may not use (9 atoms): 17 s on 4 vCPUs (AMD EPYC).", "r²SCAN single point, 5 runs (9 atoms): from 12 s (270 k-points, light settings) to 20 s (896 k-points) on 4 vCPUs (AMD EPYC), summing to 78 s.", "r²SCAN single point, 3 runs: from 23 s (9 atoms, 700 k-points) to 3.7 min (63 atoms, 100 k-points) on 16 vCPUs (AMD EPYC), summing to 4.6 min.", "r²SCAN relaxation (9 atoms, 360 k-points, 5 steps): 25 s on 4 vCPUs (AMD EPYC).", "r²SCAN relaxation, 2 runs: 10 s (9 atoms, 896 k-points, 5 steps) and 3.4 min (63 atoms, 48 k-points, 4 steps) on 16 vCPUs (AMD EPYC).", "r²SCAN single point with band energies (9 atoms, 396 k-points, bands at 148 k-points): 28 s on 4 vCPUs (AMD EPYC).", "The learned potential PET-MAD, relaxations of the shaken end members, with the choice of their supercell (63 atoms): 1.7 min on 4 vCPUs (AMD EPYC).", "icet and the learned potential PET-MAD, search for a special quasirandom structure, and its relaxation to start DFT from (63 atoms): 41 s on 4 vCPUs (AMD EPYC).", "Together these used 2.7 vCPU-hours.", "Its runs, timed or not, include those on its pure end members."]}}